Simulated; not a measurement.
{"material": "amorphous SiO₂/largely crystalline HfO₂ with an oxide layer of 75% Dy and 25% Sm", "family": "dipole layers between amorphous silica and largely crystalline hafnia", "design": {"dopant": "Dy", "codopant": "Sm", "share": 25}, "added_cations_1e14_per_cm2": {"Dy": 5.44, "Sm": 1.81}, "method": "Learned potentials made this structure. NEP89 quenched the two films, and PET-MAD relaxed them, and then, with every mass set to 25 u, melted the middle of the stack at 5000 K, held it at 3200 K for 4.5 ps, cooled it to 1400 K in 9 ps and then to 100 K, and relaxed it. r²SCAN in our DFT code at 500 eV (PAW, Γ point, dipole correction) then relaxed it for up to 12 steps, towards 0.12 eV/Å. Atoms tagged 0 stayed where the potentials put them, and those tagged 2 moved as one body. The undoped stacks' and crystalline oxides' values were calculated beforehand in our DFT code, with the same PAW files. A threshold shift is the vacuum step of a blank, which is the same stack with a layer of HfO₂, less this stack's. The learned potential is poor for open 4f shells, so it melted Y in place of Dy, and only the DFT relaxation tells the two apart. There Dy is trivalent, with its 4f electrons held in the core, so their levels are left out of the gap. The learned potential is poor for open 4f shells, so it melted Y in place of Sm, and only the DFT relaxation tells the two apart. There Sm is trivalent, with its 4f electrons held in the core, so their levels are left out of the gap.", "check_against_measurements": "This method missed its check: for six elements, differences between mean shifts were 0.32 V off, where 0.25 was allowed and predicting no change gives 0.44. That supports a large change's direction, and not its size. The other quantities are unchecked. Measured with Dy alone, in other stacks: about −0.25 V from a 1 nm cap, of which an unknown share reached the interface (Van Elshocht et al., Journal of Vacuum Science and Technology B 27, 209, 2009). No measured shift was compared for Sm.", "limits": "There is no silicon channel, gate metal or fixed charge, and the layer was put at the interface by hand. The potentials have no explicit long-range electrostatics. PET-MAD's energies favour large dipoles more than r²SCAN's do, so it probably exaggerates differences between layers. The slab's free faces can set its gap. The melt's height is fixed by an assumed volume for each oxide, which the added thickness mostly repeats.", "note": "This is one small glass. Its step scatters from glass to glass by 0.6 to 1.2 V, depending on the layer, so only the mean of many is a prediction. A state's shares are as our DFT code divides it among the atoms, and another division would give other shares.", "caution": "Some of these results are doubtful; see the notes after them.", "zero_of_the_shifts": "The blank only adds HfO₂ to HfO₂, which should shift nothing, yet its vacuum step lies 0.26 ± 0.05 V from that of the stack with no layer, for an unknown cause. So the zero of these shifts is unsure by about that much, and those from the blank were mostly more negative than the measured ones.", "threshold_shift_of_all_cells_V": {"mean": -0.396, "standard_error": 0.062, "cells": 128, "mean_from_the_stack_with_no_layer": -0.131}, "r2SCAN": {"vacuum_step_hafnia_less_silica_eV": -2.351, "slab_gap_eV": 3.804, "highest_filled_state_shares": {"O": 0.94, "Si": 0.04, "Hf": 0.0, "Sm": 0.02, "Dy": 0.0}, "lowest_empty_state_shares": {"O": 0.43, "Si": 0.0, "Hf": 0.49, "Sm": 0.0, "Dy": 0.07}, "threshold_shift_V": 0.661, "largest_force_left_eV_per_angstrom": 0.207, "dopants": {"Dy": {"effective_coordination_number": 5.45, "oxygen_bond_angstrom": 2.262, "share_of_its_oxygens_on_Si": 0.37, "share_of_its_oxygens_on_Hf": 0.74}, "Sm": {"effective_coordination_number": 5.67, "oxygen_bond_angstrom": 2.313, "share_of_its_oxygens_on_Si": 0.31, "share_of_its_oxygens_on_Hf": 0.77}}, "Si_O_Si_bridges": 40, "oxygens_on_one_Si": 16, "O_O_bonds": 0}, "structure_from_the_learned_potentials": {"cell_angstrom": [10.5, 10.5, 29.0], "elements": "O O O O O O O O O Si O O Si Si O Si Si Si O O O O O O O Si O O O O O Si O O O O O O O O O O Si Si Si O Si O O O Si O O O Si Si O O Si Si Si O Si O Si Si O O Si O Si Si O Hf O O O O O O O Hf Hf O O O Hf Hf O Hf O O O Hf Hf O Hf O O O Hf O O O O O O Hf O O O O Hf O O Hf O Hf Hf O O O O Hf O Hf O O O O O Hf O Hf Hf O Hf Hf O Hf O Hf O O Sm Dy O O O O Dy O O O O O Dy Dy Dy Dy O Sm O O", "tags": "10010001001010111010110111011000110111100011001000000010111011111011000022212112122111212112221111111212121121222111112212211211122222122122212211111111111111111111", "positions_angstrom": [[2.079, 2.132, 10.377], [7.977, 2.748, 6.916], [0.426, 9.484, 7.499], [3.507, 0.192, 12.439], [2.584, 2.646, 5.789], [4.185, 0.449, 6.25], [9.515, 9.741, 5.312], [1.732, 5.452, 9.976], [2.039, 4.202, 7.815], [7.746, 1.691, 8.112], [0.703, 7.574, 14.157], [6.371, 1.012, 7.655], [3.163, 1.805, 9.216], [0.568, 9.525, 5.872], [8.335, 2.646, 14.661], [5.062, 4.414, 9.318], [1.477, 6.972, 12.795], [9.56, 9.828, 8.286], [6.657, 10.129, 10.161], [1.297, 8.131, 5.375], [8.553, 6.162, 10.198], [4.134, 0.588, 9.708], [8.597, 4.931, 5.675], [7.455, 9.54, 14.765], [7.406, 2.062, 9.692], [6.089, 5.716, 14.794], [0.085, 3.268, 6.287], [9.7, 4.639, 12.003], [8.508, 6.853, 12.858], [8.351, 9.051, 7.531], [9.152, 0.88, 8.116], [5.559, 10.349, 6.908], [5.444, 5.235, 13.411], [0.3, 6.969, 11.659], [2.138, 6.81, 7.55], [0.252, 10.078, 13.377], [9.89, 9.702, 9.858], [7.593, 5.226, 15.183], [5.035, 5.333, 15.938], [9.245, 4.48, 8.259], [2.243, 1.184, 7.941], [7.773, 6.522, 7.626], [9.333, 6.207, 11.642], [3.902, 9.082, 12.274], [9.147, 3.828, 6.75], [1.614, 5.299, 5.492], [5.498, 4.027, 12.326], [8.038, 7.598, 5.289], [1.598, 0.23, 5.539], [6.657, 4.666, 8.886], [1.607, 3.85, 6.297], [4.051, 5.562, 8.809], [10.165, 6.702, 6.655], [6.602, 9.758, 5.768], [7.135, 0.984, 10.919], [1.216, 6.734, 6.215], [4.35, 2.906, 12.843], [5.047, 8.877, 13.41], [5.121, 9.812, 9.679], [2.69, 1.112, 6.372], [5.985, 8.876, 14.734], [2.602, 8.135, 12.467], [0.735, 9.18, 14.598], [4.497, 8.794, 10.792], [4.641, 1.282, 12.983], [8.066, 5.465, 8.806], [4.318, 2.987, 8.93], [8.528, 1.086, 11.77], [8.619, 6.443, 6.253], [5.19, 9.317, 8.14], [2.451, 5.576, 8.563], [8.099, 9.102, 5.919], [5.557, 3.901, 21.894], [4.087, 7.401, 23.281], [2.792, 2.154, 23.656], [9.881, 2.329, 16.45], [5.234, 9.151, 23.706], [1.867, 0.114, 17.998], [9.72, 4.332, 18.399], [8.087, 3.902, 21.704], [9.48, 2.069, 19.68], [6.674, 5.651, 22.184], [1.423, 2.154, 22.181], [1.75, 2.194, 20.004], [1.584, 5.661, 19.947], [7.3, 5.635, 19.917], [1.424, 9.153, 22.179], [3.102, 3.896, 19.564], [10.485, 2.151, 23.708], [3.118, 0.406, 19.615], [0.233, 2.366, 12.445], [2.792, 9.156, 23.653], [2.791, 5.657, 23.655], [4.087, 0.401, 23.284], [0.58, 5.778, 17.998], [7.157, 0.348, 17.798], [8.298, 3.707, 19.638], [9.751, 7.252, 18.404], [4.42, 0.371, 17.861], [7.042, 7.593, 17.923], [5.608, 9.095, 18.183], [2.837, 7.403, 21.696], [1.67, 9.098, 20.059], [5.232, 5.65, 23.706], [2.167, 9.568, 15.218], [8.041, 5.654, 23.66], [4.214, 2.134, 19.815], [8.81, 3.968, 16.293], [0.307, 3.904, 21.894], [6.897, 9.208, 19.964], [0.308, 7.403, 21.893], [10.486, 9.153, 23.706], [9.338, 7.402, 23.286], [5.14, 9.285, 16.065], [1.765, 7.474, 17.943], [8.17, 7.567, 19.59], [6.977, 2.13, 20.021], [0.439, 9.068, 18.439], [4.086, 3.9, 23.284], [8.087, 0.403, 21.702], [9.469, 9.188, 19.916], [8.043, 2.155, 23.661], [8.089, 7.402, 21.702], [3.48, 0.273, 16.005], [1.888, 4.182, 17.766], [6.674, 2.153, 22.186], [4.224, 9.184, 19.768], [4.454, 7.455, 18.017], [4.198, 5.61, 19.79], [2.837, 0.403, 21.698], [5.559, 0.403, 21.894], [9.34, 0.401, 23.285], [0.308, 0.403, 21.89], [1.422, 5.654, 22.18], [3.105, 7.38, 19.551], [5.234, 2.152, 23.711], [6.675, 9.152, 22.184], [8.376, 0.377, 19.53], [5.561, 7.402, 21.893], [9.337, 3.902, 23.288], [8.043, 9.155, 23.659], [8.827, 2.904, 12.767], [2.834, 3.903, 21.7], [10.484, 5.653, 23.709], [1.441, 4.033, 11.52], [3.21, 4.035, 16.017], [6.427, 7.302, 14.856], [10.087, 9.128, 15.793], [4.735, 1.01, 14.579], [7.005, 3.536, 12.194], [8.853, 7.244, 14.875], [2.045, 5.504, 13.109], [7.294, 3.736, 17.753], [10.121, 5.539, 16.121], [2.647, 2.047, 16.136], [4.941, 4.561, 10.934], [8.69, 0.469, 15.946], [0.285, 0.446, 11.401], [5.72, 2.105, 18.249], [5.702, 5.681, 18.115], [9.744, 0.159, 17.934], [0.641, 2.032, 18.094], [5.967, 1.098, 12.073], [4.398, 3.807, 17.859]]}, "structure_after_r2SCAN": {"cell_angstrom": [10.5, 10.5, 29.0], "elements": "O O O O O O O O O Si O O Si Si O Si Si Si O O O O O O O Si O O O O O Si O O O O O O O O O O Si Si Si O Si O O O Si O O O Si Si O O Si Si Si O Si O Si Si O O Si O Si Si O Hf O O O O O O O Hf Hf O O O Hf Hf O Hf O O O Hf Hf O Hf O O O Hf O O O O O O Hf O O O O Hf O O Hf O Hf Hf O O O O Hf O Hf O O O O O Hf O Hf Hf O Hf Hf O Hf O Hf O O Sm Dy O O O O Dy O O O O O Dy Dy Dy Dy O Sm O O", "tags": "10010001001010111010110111011000110111100011001000000010111011111011000022212112122111212112221111111212121121222111112212211211122222122122212211111111111111111111", "positions_angstrom": [[2.315, 2.335, 10.32], [7.977, 2.748, 6.916], [0.426, 9.484, 7.499], [3.434, 0.244, 12.448], [2.584, 2.646, 5.789], [4.185, 0.449, 6.25], [9.515, 9.741, 5.312], [1.725, 5.5, 9.969], [2.039, 4.202, 7.815], [7.746, 1.691, 8.112], [0.656, 7.608, 14.073], [6.371, 1.012, 7.655], [3.241, 1.866, 9.115], [0.568, 9.525, 5.872], [8.171, 2.554, 14.498], [5.052, 4.363, 9.188], [1.522, 6.956, 12.814], [9.56, 9.828, 8.286], [6.608, 10.077, 10.19], [1.297, 8.131, 5.375], [8.591, 6.133, 10.194], [4.208, 0.672, 9.652], [8.597, 4.931, 5.675], [7.522, 9.513, 14.605], [7.404, 2.046, 9.696], [6.139, 5.747, 14.483], [0.085, 3.268, 6.287], [9.645, 4.668, 12.115], [8.534, 7.026, 12.747], [8.351, 9.051, 7.531], [9.152, 0.88, 8.116], [5.559, 10.349, 6.908], [5.472, 5.38, 13.076], [0.375, 6.876, 11.658], [2.138, 6.81, 7.55], [-0.124, 10.17, 13.762], [9.818, 9.634, 9.863], [7.64, 5.228, 14.848], [5.108, 5.304, 15.616], [9.245, 4.48, 8.259], [2.243, 1.184, 7.941], [7.773, 6.522, 7.626], [9.352, 6.221, 11.638], [3.85, 9.144, 12.21], [9.147, 3.828, 6.75], [1.614, 5.299, 5.492], [5.44, 4.017, 12.2], [8.038, 7.598, 5.289], [1.598, 0.23, 5.539], [6.657, 4.666, 8.886], [1.607, 3.85, 6.297], [4.051, 5.562, 8.809], [10.165, 6.702, 6.655], [6.602, 9.758, 5.768], [7.034, 0.968, 10.884], [1.216, 6.734, 6.215], [4.307, 3.003, 12.959], [5.107, 8.938, 13.211], [5.079, 9.83, 9.65], [2.69, 1.112, 6.372], [6.031, 8.898, 14.535], [2.578, 8.172, 12.467], [0.711, 9.126, 14.674], [4.34, 8.841, 10.705], [4.581, 1.346, 12.952], [8.066, 5.465, 8.806], [4.394, 2.975, 8.619], [8.362, 0.981, 11.829], [8.619, 6.443, 6.253], [5.19, 9.317, 8.14], [2.451, 5.576, 8.563], [8.099, 9.102, 5.919], [5.674, 3.934, 21.543], [4.204, 7.435, 22.931], [2.909, 2.188, 23.306], [10.064, 2.466, 15.924], [5.351, 9.184, 23.356], [2.019, 0.098, 17.629], [9.851, 4.319, 18.041], [8.204, 3.936, 21.353], [9.58, 2.125, 19.369], [6.791, 5.684, 21.834], [1.54, 2.187, 21.831], [1.882, 2.224, 19.673], [1.702, 5.674, 19.598], [7.382, 5.67, 19.58], [1.541, 9.186, 21.828], [3.225, 3.936, 19.199], [10.602, 2.184, 23.357], [3.23, 0.441, 19.294], [0.095, 2.254, 12.198], [2.91, 9.189, 23.303], [2.908, 5.69, 23.304], [4.204, 0.434, 22.933], [0.695, 5.813, 17.639], [7.253, 0.374, 17.467], [8.41, 3.739, 19.299], [9.894, 7.208, 18.249], [4.539, 0.405, 17.609], [7.178, 7.624, 17.553], [5.718, 9.126, 17.89], [2.954, 7.436, 21.346], [1.767, 9.136, 19.712], [5.349, 5.684, 23.356], [2.197, 9.553, 15.012], [8.159, 5.687, 23.31], [4.342, 2.179, 19.481], [8.872, 4.008, 15.999], [0.424, 3.937, 21.544], [6.988, 9.238, 19.637], [0.425, 7.437, 21.543], [10.603, 9.186, 23.356], [9.455, 7.436, 22.936], [5.15, 9.284, 15.832], [1.864, 7.509, 17.595], [8.253, 7.596, 19.256], [7.073, 2.18, 19.67], [0.486, 9.097, 18.075], [4.203, 3.934, 22.934], [8.204, 0.436, 21.352], [9.537, 9.252, 19.528], [8.161, 2.188, 23.311], [8.206, 7.435, 21.352], [3.472, 0.274, 15.858], [2.023, 4.274, 17.361], [6.792, 2.186, 21.836], [4.324, 9.207, 19.459], [4.571, 7.475, 17.713], [4.312, 5.633, 19.455], [2.954, 0.436, 21.347], [5.676, 0.436, 21.544], [9.457, 0.435, 22.935], [0.426, 0.436, 21.54], [1.539, 5.688, 21.83], [3.19, 7.418, 19.202], [5.351, 2.185, 23.361], [6.792, 9.186, 21.833], [8.476, 0.449, 19.165], [5.678, 7.435, 21.543], [9.454, 3.935, 22.938], [8.16, 9.188, 23.309], [8.733, 2.908, 12.651], [2.952, 3.936, 21.349], [10.601, 5.686, 23.358], [1.498, 4.008, 11.504], [3.281, 4.068, 15.567], [6.437, 7.32, 14.664], [10.214, 8.919, 15.965], [4.822, 1.031, 14.509], [6.949, 3.537, 12.066], [8.802, 7.29, 14.799], [2.142, 5.532, 13.25], [7.391, 3.778, 17.442], [10.106, 5.63, 15.842], [2.668, 2.066, 15.841], [4.784, 4.291, 10.794], [8.841, 0.517, 15.562], [-0.05, 0.214, 11.581], [5.824, 2.148, 17.879], [5.786, 5.69, 17.783], [9.865, 0.296, 17.59], [0.786, 2.129, 17.675], [5.812, 1.217, 11.935], [4.483, 3.829, 17.507]]}, "notes_on_the_results": {"known_limit": "Where our DFT code holds a lanthanide's 4f shell in the core, it uses pslibrary's PAW files with an added f projector. That projector was set by agreement with VASP, so a repeat in VASP isn't wholly independent. "}, "run_times": ["melt and quench of 2 cells with the learned potential PET-MAD, 64 runs (164 atoms): 2,102 to 5,793 s each on 4 vCPUs (AMD EPYC, Intel Xeon).", "r²SCAN relaxation in our DFT code, 128 runs (164 atoms): 162 to 1,256 s each on 16 vCPUs (AMD EPYC, Intel Xeon).", "HSE06 single point in our DFT code, 4 runs (164 atoms): 432 to 1,277 s each on 16 vCPUs (AMD EPYC, Intel Xeon)."]}